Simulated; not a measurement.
{"formula": "Na4P2S6", "space_group": "C2/m", "property": "Seebeck coefficient against doping and temperature", "of": {"carriers": "electrons"}, "method": {"name": "Boltzmann equation at a constant relaxation time, on r²SCAN's bands with spin–orbit coupling", "program": "The DFT code and BoltzTraP2 26.3.1", "known_error": "In our only tests with gaps over 1 eV in r²SCAN, on three oxides and TiCoSb, whose gaps reach 2.2 eV, it fell short of all 14 measured coefficients, typically by a third."}, "notes": ["BoltzTraP2 interpolated the bands from 238 k-points that symmetry leaves distinct, and misses further points near the edges by about 1 meV.", "Each mass is that of one parabolic band with as many electrons and the same conductivity or Seebeck coefficient.", "The values without an axis are for grains of all orientations side by side. In so low a symmetry the axes are the conductivity's principal ones, which are found anew at each doping and temperature.", "While one sign of carrier conducts, the coefficient depends on how the relaxation time changes with energy, and not on its length. The second set of values has scattering in proportion to the density of states, which in doped crystals missed measurements by more, nearly always falling short, and sometimes had the wrong sign.", "Doping only moves the Fermi level in the static crystal's bands, which is crude at 10²¹ per cm³. Phonon drag and polarons are left out, and whether the crystal can be so doped or so heated isn't calculated.", "The remaining notes are on the crystal's structure and ground state.", "The gap in r²SCAN is typically 20 to 30% too narrow, by our tests."], "caution": "The crystal's structure or ground state is in some doubt; see the notes after the results.", "values": {"net_doping_per_cm3": [1e+18, 1e+19, 1e+20, 1e+21], "seebeck_coefficient_microvolt_per_K": {"300 K": [-462, -269, -115, -40], "600 K": [-582, -385, -206, -74], "900 K": [-652, -454, -264, -102]}, "seebeck_coefficient_with_scattering_by_density_of_states_microvolt_per_K": {"300 K": [-397, -206, -50, -5], "600 K": [-492, -296, -115, -7], "900 K": [-558, -361, -171, -24]}, "seebeck_coefficient_by_axis_microvolt_per_K": {"best conducting": {"300 K": [-465, -272, -119, -40], "600 K": [-586, -390, -210, -74], "900 K": [-654, -457, -266, -99]}, "second": {"300 K": [-462, -269, -116, -37], "600 K": [-582, -386, -206, -67], "900 K": [-649, -452, -261, -94]}, "third": {"300 K": [-446, -252, -89, -60], "600 K": [-557, -361, -186, -110], "900 K": [-652, -455, -272, -149]}}, "conductivity_over_relaxation_time_1e18_per_ohm_m_s": {"300 K": [0.04, 0.4, 3.6, 24], "600 K": [0.033, 0.33, 3.1, 21], "900 K": [0.026, 0.26, 2.5, 17]}, "conductivity_over_relaxation_time_by_axis_1e18_per_ohm_m_s": {"best conducting": {"300 K": [0.055, 0.55, 5.1, 35], "600 K": [0.048, 0.47, 4.5, 31], "900 K": [0.038, 0.38, 3.6, 25]}, "second": {"300 K": [0.052, 0.51, 4.6, 31], "600 K": [0.043, 0.43, 4.0, 26], "900 K": [0.034, 0.33, 3.2, 22]}, "third": {"300 K": [0.014, 0.13, 1.0, 4.9], "600 K": [0.0096, 0.094, 0.8, 4.9], "900 K": [0.007, 0.069, 0.64, 4.7]}}, "fermi_level_above_the_conduction_band_bottom_eV": {"300 K": [-0.07, -0.01, 0.09, 0.27], "600 K": [-0.21, -0.09, 0.05, 0.25], "900 K": [-0.39, -0.21, -0.02, 0.22]}, "conductivity_mass_in_electron_masses": {"300 K": [0.7, 0.71, 0.79, 1.2], "600 K": [0.84, 0.85, 0.91, 1.4], "900 K": [1.1, 1.1, 1.1, 1.6]}, "seebeck_mass_in_electron_masses": {"300 K": [0.78, 0.79, 0.92, 1.3], "600 K": [0.99, 1.0, 1.1, 1.3], "900 K": [1.1, 1.1, 1.2, 1.2]}, "highest_power_factor_over_relaxation_time_1e10_W_per_m_K2_s": {"300 K": 6.2, "600 K": 16, "900 K": 23}, "doping_at_that_power_factor_per_cm3": {"300 K": 4e+20, "600 K": 3e+20, "900 K": 4e+20}, "seebeck_coefficient_at_that_power_factor_microvolt_per_K": {"300 K": -74, "600 K": -132, "900 K": -165}, "with_a_coefficient_of_at_least_100_microvolt_per_K": {"highest_power_factor_over_relaxation_time_1e10_W_per_m_K2_s": {"300 K": 5.0}, "doping_at_that_power_factor_per_cm3": {"300 K": 1e+20}, "seebeck_coefficient_at_that_power_factor_microvolt_per_K": {"300 K": -101}}, "gap_of_these_bands_eV": 3.19}, "structure": {"cell": {"a": 6.747, "b": 11.214, "c": 7.53, "beta": 107.03}, "sites": [["Na", "4g", 0, 0.1627, 0], ["Na", "4h", 0, 0.3159, 0.5], ["P", "4i", 0.4457, 0, 0.8421], ["S", "4i", 0.2947, 0, 0.2426], ["S", "8j", 0.2232, 0.3488, 0.2314]], "relaxed_in": "r²SCAN", "starting_structure": "a calculated one from the Materials Project"}, "ground_state": {"method": "r²SCAN", "program": "dft", "energy_above_hull_meV_per_atom": 0, "magnetic_order": "none"}, "notes_on_the_results": {"notes": ["The bands have a gap of 3.19 eV, against a gap of 3.19 eV without spin–orbit coupling.", "Within 0.3 eV of their bottom, the conduction bands have minima at the zone-boundary point k = (0, 0, 0.5) (one valley). Here k is in the reciprocal axes of the conventional cell. Valleys with a barrier of under 15 meV between them count as one.", "The highest power factor is sought among the dopings of 10¹⁷ to 10²¹ per cm³ that give the coefficient the carriers' own sign, and leave the Fermi level within 0.5 eV of the gap. At 300 K its coefficient is under 100 μV/K in size, so the carriers' own conduction of heat would leave a poor thermoelectric.", "The remaining notes are on the crystal's structure and ground state.", "Learned potentials relaxed some other structures of this formula and put them higher, and DFT didn't calculate them, so one may still be lower."]}, "run_times": {"this_property": ["r²SCAN+SOC single point with band energies, 3 runs (12 atoms, 32 k-points): from 7 s (bands at 5 k-points) to 32 s (bands at 218 k-points) on 16 vCPUs (AMD EPYC), summing to 53 s.", "BoltzTraP2, band interpolation and Boltzmann transport (12 atoms, 12 bands, 238 irreducible k-points): 9 s on 4 vCPUs (AMD EPYC).", "BoltzTraP2, band interpolation and search for valleys (12 atoms, 12 bands, 238 irreducible k-points): 4 s on 4 vCPUs (AMD EPYC).", "Together these used 15 vCPU-minutes."]}}